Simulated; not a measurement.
{"formula": "Y3CuO", "space_group": "Cmcm", "property": "Raman spectrum", "method": {"name": "harmonic modes at Γ, from force constants by displacements in r²SCAN", "program": "The DFT code, with our own scripts for the modes and their symmetries", "known_error": "In our tests on 8 metals, half of 23 measured Raman lines were met within 2.1%, but three were 13 to 15% off; none of those crystals had an imaginary mode at Γ."}, "notes": ["The lines' areas aren't calculated.", "Scattering by magnons is left out.", "The k-points can move a metal's low modes far: in our tests a denser mesh raised one by half in one metal, and made a large imaginary one real in another."], "caution": "Some of these results are doubtful; see the notes after them.", "structure": {"cell": {"a": 3.594, "b": 12.058, "c": 9.406}, "sites": [["Y", "4c", 0, 0.0663, 0.25], ["Y", "8f", 0, 0.3713, 0.0639], ["Cu", "4c", 0, 0.751, 0.25], ["O", "4a", 0, 0, 0]], "relaxed_in": "r²SCAN", "starting_structure": "a calculated one from the Alexandria database"}, "values": {"lines_allowed_by_symmetry": 12, "strongest_line_cm-1": null, "strongest_line_percent_of_area": null, "strongest_line_efficiency_1e-9_per_cm_per_sr": null, "total_efficiency_1e-9_per_cm_per_sr": null, "lines": [{"frequency_cm-1": 87, "symmetry": "B1g", "kinetic_energy_and_motion": "Y 76%, Cu 24%"}, {"frequency_cm-1": 90, "symmetry": "B3g", "kinetic_energy_and_motion": "Y 62%, Cu 38%"}, {"frequency_cm-1": 97, "symmetry": "Ag", "kinetic_energy_and_motion": "Y 69%, Cu 31%"}, {"frequency_cm-1": 105, "symmetry": "B2g", "kinetic_energy_and_motion": "Y 100%"}, {"frequency_cm-1": 130, "symmetry": "B3g", "kinetic_energy_and_motion": "Y 60%, Cu 40%"}, {"frequency_cm-1": 131, "symmetry": "B1g", "kinetic_energy_and_motion": "Y 63%, Cu 37%"}, {"frequency_cm-1": 132, "symmetry": "Ag", "kinetic_energy_and_motion": "Y 51%, Cu 49%"}, {"frequency_cm-1": 151, "symmetry": "B3g", "kinetic_energy_and_motion": "Y 79%, Cu 21%"}, {"frequency_cm-1": 164, "symmetry": "B1g", "kinetic_energy_and_motion": "Y 61%, Cu 39%"}, {"frequency_cm-1": 179, "symmetry": "Ag", "kinetic_energy_and_motion": "Y 80%, Cu 20%"}, {"frequency_cm-1": 190, "symmetry": "Ag", "kinetic_energy_and_motion": "Y 100%"}, {"frequency_cm-1": 200, "symmetry": "B3g", "kinetic_energy_and_motion": "Y 100%"}], "optical_modes_by_where_symmetry_allows_them": {"Raman": "4Ag + 3B1g + B2g + 4B3g", "infrared": "5B1u + 5B2u + 3B3u", "neither Raman nor infrared": "2Au"}}, "ground_state": {"method": "r²SCAN", "program": "dft", "energy_above_hull_meV_per_atom": 40, "magnetic_order": "ferromagnetic", "kind_of_order_is_decided_in_this_method": false}, "notes_on_the_results": {"notes": ["In r²SCAN the crystal has no gap, so any laser would be in resonance.", "An imaginary frequency means that in r²SCAN the crystal would distort along that vibration. Moving the atoms along the vibration at 56i cm⁻¹ would lower the space group to Amm2.", "An imaginary mode, B2u at 56i cm⁻¹, isn't Raman-active, and so isn't among the lines.", "Its harmonic spectrum, by frozen waves, isn't settled, since shifts of the atoms by about 0.003 Å changed the energy or the moments by more than harmonic forces allow. So its stability isn't known, and the same may have spoilt the numbers here. r²SCAN can invent an imaginary mode in a magnetic metal: in our test it gave a stable ferromagnet (hcp Co) a large one, in two programs.", "The remaining notes are on the crystal's structure and ground state.", "The magnetic order is undecided, since the lowest states are too close to rank with confidence. DFT often gives a metal weak moments that the real one lacks, so this one's may not be real."]}, "run_times": {"this_property": ["r²SCAN finite-difference Γ-point phonons with their ground state (10 atoms, 432 k-points, spin-polarised): 14 min on 16 vCPUs (AMD EPYC)."]}}